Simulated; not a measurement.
{"formula": "Bi2Ge2S5", "space_group": "P-3m1", "property": "relaxed structure and formation energy", "method": {"name": "r²SCAN+rVV10", "program": "dft", "known_error": "On layered crystals in our tests, it missed measured formation enthalpies by 0.08 eV per atom and volumes by 1.9% on average. Its competing phases and elements may have used any of our builds. Put on one zero, their energies agreed within 0.13 meV per atom in nine of ten, but about one magnetic run in fifty ended in another state."}, "notes": ["The values with spin–orbit coupling rest on a further run, with no atom moved. All the others leave it out. In our tests on four compounds of Pb, formation energies lay 0.12 eV per atom below measured enthalpies on average without the coupling, and 0.03 below with it.", "The hull is built from a list of measured and predicted phases of these elements, in the same method. Most of those were relaxed by a learned potential and then loosely by DFT, which in a few left the potential's cell as it was.", "Without spin–orbit coupling, which lowers free atoms of Tl, Pb, Bi and Po, the cohesive energy is too high.", "A label such as S1 counts that element's sites, in the structure's order.", "Our list of phases has no other structure of this formula, so none was compared.", "Its two gaps alone don't show whether spin–orbit coupling has inverted the bands.", "Without spin–orbit coupling, the gap in r²SCAN+rVV10 of a compound of Pb, Bi or Po can be far wider than the real one, as it is in PbTe and Bi₂Te₃.", "With spin–orbit coupling a gap in r²SCAN+rVV10 is usually too narrow, unless the bands are inverted, so it needn't be nearer the real one than the gap without."], "values": {"formation_energy_eV_per_atom": -0.3, "energy_above_hull_meV_per_atom": 85, "cohesive_energy_eV_per_atom": 3.48, "band_gap_eV": 0.71, "gap_is_direct": false, "least_direct_gap_eV": 0.79, "density_g_per_cm3": 5.75, "volume_Å3_per_atom": 23.21, "magnetic_order": "none", "formation_energy_with_spin_orbit_eV_per_atom": -0.232, "band_gap_with_spin_orbit_eV": 0.37, "least_direct_gap_with_spin_orbit_eV": 0.49, "dimensions_of_bonding": 2, "is_polar": false, "nearest_neighbours_Å": {"Bi–S": 2.71, "Ge–S": 2.71}, "neighbours": {"Bi": "6 S (3 at 2.71 and 3 at 2.97 Å) [BiS₆ octahedron, angles 83 to 93°]", "Ge": "6 S (3 at 2.71 and 3 at 2.73 Å) [GeS₆ octahedron]", "S1": "6 Ge at 2.73 Å", "S2": "3 Bi at 2.71 Å", "S3": "3 Ge at 2.71 Å and 3 Bi at 2.97 Å"}, "shortest_distances_of_other_pairs_Å": {"Ge–Ge": 3.79, "Bi–Bi": 3.92}, "lowest_mixture_of_other_formulas": [{"formula": "Bi2S3", "space_group": "Pnma", "share_of_atoms": 0.556, "formation_energy_eV_per_atom": -0.454, "structure_is_from": "the Materials Project"}, {"formula": "GeS2", "space_group": "I-42d", "share_of_atoms": 0.333, "formation_energy_eV_per_atom": -0.399, "structure_is_from": "the Materials Project"}, {"formula": "Ge", "share_of_atoms": 0.111}], "energy_above_that_mixture_meV_per_atom": 85}, "structure": {"cell": {"a": 3.925, "c": 15.657}, "sites": [["Bi", "2c", 0, 0, 0.3154], ["Ge", "2d", "1/3", "2/3", 0.0971], ["S", "1a", 0, 0, 0], ["S", "2d", "1/3", "2/3", 0.4099], ["S", "2d", "1/3", "2/3", 0.8074]], "relaxed_in": "r²SCAN+rVV10", "before_relaxation": {"source": "a calculated one, made by putting other elements into a structure from the Materials Project or the Crystallography Open Database and relaxing it with the learned potential PET-OMat", "space_group": "P-3m1", "cell": {"a": 3.96, "c": 16.487}, "sites": [["Bi", "2c", 0, 0, 0.3007], ["Ge", "2d", "1/3", "2/3", 0.0929], ["S", "1a", 0, 0, 0], ["S", "2d", "1/3", "2/3", 0.391], ["S", "2d", "1/3", "2/3", 0.8172]]}}, "notes_on_the_results": {"notes": ["DFT reaches this structure both by itself and after a learned potential has taken the relaxation's first steps. No distortion of lower symmetry was looked for, except any that an order of spins or orbitals brings, so the crystal may be unstable against one.", "Through its 6 S, Bi shares edges with 6 Bi and 3 Ge, and corners with 3 Ge. Through its 6 S, Ge shares edges with 3 Bi and 9 Ge, and corners with 3 Bi and 3 Ge (Ge–S–Ge 180°).", "The strongest bonds, judged by their lengths, form layers, and the shortest contact between those is S–S at 3.62 Å.", "The formation energy is relative to rhombohedral Bi, diamond Ge and orthorhombic S₈.", "No moments survive from a start with parallel spins.", "The band gap is indirect, from a point near k = (0, 0.38, 0.39) to Γ. The least direct gap lies at Γ. Here k is in the reciprocal axes of the conventional cell."]}, "run_times": {"relaxation_and_ground_state": ["The learned potential PET-MAD, first guess at the structure, which DFT may not use (9 atoms): 11 s on 4 vCPUs (Intel Xeon).", "r²SCAN+rVV10 single point, 3 runs (9 atoms): from 7 s to 14 s (both of those: 72 k-points, spin-polarised) on 4 vCPUs, summing to 29 s.", "r²SCAN+rVV10 relaxation, 4 runs (9 atoms): from 8 s (225 k-points, 2 steps) to 20 s (144 k-points, 7 steps) on 4 vCPUs, summing to 51 s.", "r²SCAN+rVV10 single point with band energies (9 atoms, 144 k-points, bands at 96 k-points): 15 s on 4 vCPUs (Intel Xeon 6975P-C).", "r²SCAN+rVV10 single point with band energies, 2 runs (9 atoms, 144 k-points): 3 s (bands at 19 k-points) and 3 s (bands at 15 k-points) on one H100 GPU.", "r²SCAN+rVV10+SOC single point with band energies, 2 runs (9 atoms, 98 k-points): 15 s (bands at 7 k-points) and 23 s (with a search for the band edges over many further k-points) on 4 vCPUs (Intel Xeon).", "Together these used 9.6 vCPU-minutes and 5 s of an H100."]}}